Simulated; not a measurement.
{"case": "H as an interstitial at the interface of Si₀.₅Ge₀.₅ on Si(110)", "method": "The results below are calculated by density functional theory, and not measured. Each follows the name of its functional. The learned potential PET-MAD relaxed 215 starting structures. From its lowest, the roomiest holes and displacements of the best, r²SCAN in our DFT code (PAW, 500 eV, Gaussian smearing of 0.1 eV) relaxed 32 to 0.02 eV/Å on a shifted 3×3 k-mesh, and gave the listed sites' values on 7×7. The cell keeps the clean superlattice's size. HSE06, also in our DFT code, ran on the whole cell at r²SCAN's structures. Its value is its difference from r²SCAN on 2×2, added to r²SCAN's. Taking that on 2×2 with another shift instead moves the energies and shifts that are given by up to 0.01 eV. Band edges are the bulk crystal's in the same functional, placed in the cell by the potential at its atoms. For the lower density, only each region's lowest site, and any undistorted rival of a distorted one, were relaxed again by r²SCAN in a wider cell, with spin where they had it and values on 3×4. The meshes leave a change of under about 0.03 eV between the densities unresolved. A site has spin only where a moment is given. Nothing has spin–orbit coupling.", "check_against_measurements": "Eight partition energies, of B, P and As between Si or Ge and SiGe and of Be and Zn at junctions on GaAs and InP, were compared with values worked out from measured concentrations, after scaling to the measured alloy where that differed. r²SCAN had the preferred side right in all eight and missed them by 0.05 eV (root mean square), and HSE06 by 0.07 eV, against 0.12 eV for guessing no preference. Arsenic was tested only against Ge, and the values on Si are means over two ordered alloys, of which that with 25% Ge gave P no preference. No measurement tested the segregation energies to the interface itself, the shifts, the offsets, any interstitial, any other dopant or host, or any other sort of junction.", "numerical_checks": "In 13 cases at such junctions, r²SCAN single points in VASP came within 0.02 eV of our DFT code's for one segregation energy each and any shift, and a finer k-mesh moved those by up to 0.02 eV. A longer search found no lower site for that energy. In eight more, with Li, Na, Cu, Br, Tl, Pb, Sc and Cd, r²SCAN in VASP came within 0.03 eV.", "limits": "This is one ordered interface at 0 K, with one dopant atom in each cell. It has no steps, dislocations, vacancies, clusters or second phases, which can dominate a real sample, and nothing tests whether so much of the dopant would dissolve.", "interface": "Calculated figures here are r²SCAN's, unless another method is named. The cell is a coherent (110) superlattice of 27 Å of Si and 28 Å of Si₀.₅Ge₀.₅, in the diamond structure, at r²SCAN's lattice constant of Si (a = 5.444 Å). The Si₀.₅Ge₀.₅ is compressed by 1.9% in the plane. The Si₀.₅Ge₀.₅ is an ordered stand-in for the random alloy, in which every atom has two Ge and two Si neighbours. The atoms and the period were relaxed in r²SCAN from the ideal lattice's sites. No intermixed or stepped interface was tried, and there are no dislocations.", "definitions": "The segregation energy is that of the cell with H on the lowest site found at the interface, less that with it on the lowest found in one side's interior, both as an interstitial. It is negative where the dopant prefers the interface, which reaches from about 3.9 Å under the boundary to 3.9 Å over it. The boundary is the height at which Si, below, meets Si₀.₅Ge₀.₅. The energies in sites count from that lowest site at the interface. Every cell is neutral and has one dopant, so in an interior too the dopants form a sheet. Its carriers can pass to the other side, 1 to 2 nm away, so that reference isn't a bulk crystal's at a set Fermi level. The shift is the rise that the dopant gives to the bands of Si₀.₅Ge₀.₅ against those of Si, from the electrostatic potential at each side's deep atoms, followed along its slope to the boundary. Only one of the cell's two interfaces is doped. An offset is the edge of Si₀.₅Ge₀.₅ less that of Si. H was also tried in place of Ge or Si, with DFT only where the potential put that near the lowest. Sites that replace different atoms are compared at the chemical potentials that the crystals Si and SiGe set.", "warnings": ["The alloy is one ordered arrangement. In r²SCAN two such alloys on Si departed from a steady trend with Ge by about 0.1 eV in the conduction offset and 0.06 eV in donors' energies, so smaller values needn't have a random alloy's sign."], "dopant_density_in_1e14_per_cm2": 1.19, "segregation_energy_eV": {"from the interior of Si": {"r2SCAN": 0.01, "HSE06": 0.01}, "from the interior of Si₀.₅Ge₀.₅": {"r2SCAN": -0.03, "HSE06": -0.02}}, "band_offset_shift_eV": {"r2SCAN": null, "HSE06": null}, "lowest_site_at_the_interface": {"relaxed_in": "r2SCAN", "place": "the interface", "sort": "as an interstitial", "height_over_the_boundary_A": 0.0, "neighbours": "2 Si at 1.62 Å"}, "partition_energy_eV": {"inside Si₀.₅Ge₀.₅ less inside Si": {"r2SCAN": 0.04, "HSE06": 0.03}}, "band_offsets_eV": {"r2SCAN": {"clean": {"valence": 0.4, "conduction": -0.02}}, "HSE06": {"clean": {"valence": 0.43, "conduction": -0.05}}}, "at_a_lower_density_in_r2SCAN": {"dopant_density_in_1e14_per_cm2": 0.6, "segregation_energy_eV": {"from the interior of Si": 0.0, "from the interior of Si₀.₅Ge₀.₅": -0.01}, "band_offset_shift_eV": null, "neighbours_at_the_interface": "2 Si at 1.61 to 1.62 Å"}, "sites": [{"relaxed_in": "r2SCAN", "place": "the interior of Si", "sort": "as an interstitial", "height_over_the_boundary_A": -15.4, "neighbours": "2 Si at 1.61 Å", "counts_as_the_interface": false, "energy_eV": {"r2SCAN": -0.01, "HSE06": -0.01}}, {"relaxed_in": "r2SCAN", "place": "the interface", "sort": "as an interstitial", "height_over_the_boundary_A": -3.8, "neighbours": "2 Si at 1.61 to 1.62 Å", "counts_as_the_interface": true, "energy_eV": {"r2SCAN": 0.0, "HSE06": 0.0}, "band_offset_shift_eV": {"r2SCAN": null, "HSE06": null}}, {"relaxed_in": "r2SCAN", "place": "the interface", "sort": "as an interstitial", "height_over_the_boundary_A": -2.8, "neighbours": "2 Si at 1.61 Å", "counts_as_the_interface": true, "energy_eV": {"r2SCAN": 0.01}, "band_offset_shift_eV": {"r2SCAN": null}}, {"relaxed_in": "r2SCAN", "place": "the interface", "sort": "as an interstitial", "height_over_the_boundary_A": -1.9, "neighbours": "2 Si at 1.61 Å", "counts_as_the_interface": true, "energy_eV": {"r2SCAN": 0.0}, "band_offset_shift_eV": {"r2SCAN": null}}, {"relaxed_in": "r2SCAN", "place": "the interface", "sort": "as an interstitial", "height_over_the_boundary_A": 0.0, "neighbours": "2 Si at 1.62 Å", "counts_as_the_interface": true, "energy_eV": {"r2SCAN": 0.0, "HSE06": 0.0}, "band_offset_shift_eV": {"r2SCAN": null, "HSE06": null}}, {"relaxed_in": "r2SCAN", "place": "the interior of Si₀.₅Ge₀.₅", "sort": "as an interstitial", "height_over_the_boundary_A": 11.9, "neighbours": "1 Si at 1.59 Å and 1 Ge at 1.68 Å", "counts_as_the_interface": false, "energy_eV": {"r2SCAN": 0.03, "HSE06": 0.02}}, {"relaxed_in": "r2SCAN", "place": "the interior of Si₀.₅Ge₀.₅", "sort": "as an interstitial", "height_over_the_boundary_A": 13.9, "neighbours": "2 Si at 1.62 Å", "counts_as_the_interface": false, "energy_eV": {"r2SCAN": 0.06}}], "change_in_an_electrons_potential_energy": {"about": "In r²SCAN, with the dopant on that lowest site: the median over the other atoms in slices of 4 Å, against the deep atoms of Si.", "height_over_the_boundary_A": [-25, -21, -17, -13, -10, -6, -2, 2, 6, 10, 14, 18, 22, 26], "eV": [0.02, 0.02, 0.02, 0.01, -0.02, -0.08, -0.18, -0.2, -0.11, -0.05, -0.02, 0.0, 0.01, 0.01]}, "why_null": ["For r²SCAN's shift, HSE06's shift, the lower density's shift and a shift in sites: the doped cell has a partly filled band or bent bands, so that the shift depends on where it's read."], "structures": {"about": "Cartesian positions in Å, both relaxed in r²SCAN. The doped one has the lowest site at the interface, and began from PET-MAD's relaxed structure. Atoms count from 1.", "cell": [[9.4299, 0.0, 0.0], [3.1433, 8.8906, 0.0], [0.0, 0.0, 54.6687]], "boundary_z": 26.69, "clean": ["Si -0.005 0.027 0.717", "Si 6.281 4.472 0.716", "Si 7.075 6.684 0.699", "Si 0.789 2.239 0.699", "Si 7.074 -0.026 0.715", "Si 3.931 4.419 0.716", "Si 3.139 2.206 0.699", "Si 9.425 6.651 0.699", "Si 3.927 7.781 2.624", "Si 7.071 3.336 2.623", "Si 6.283 7.784 2.625", "Si 9.427 3.339 2.625", "Si 6.286 1.110 2.623", "Si 3.143 5.555 2.623", "Si 3.930 1.107 2.626", "Si 10.217 5.553 2.626", "Si 3.141 2.226 4.546", "Si 9.428 6.671 4.546", "Si 7.071 6.665 4.545", "Si 0.784 2.220 4.545", "Si 7.072 0.003 4.551", "Si 3.928 4.448 4.551", "Si -0.001 -0.003 4.551", "Si 6.285 4.442 4.551", "Si 3.927 1.112 6.471", "Si 10.214 5.557 6.471", "Si 6.286 7.778 6.470", "Si 9.429 3.333 6.471", "Si 3.928 7.778 6.476", "Si 7.072 3.333 6.476", "Si 6.284 1.112 6.475", "Si 3.141 5.557 6.475", "Si -0.002 0.000 8.399", "Si 6.285 4.446 8.399", "Si 7.071 6.668 8.397", "Si 0.784 2.223 8.398", "Si 7.070 -0.001 8.399", "Si 3.927 4.445 8.399", "Si 3.141 2.222 8.397", "Si 9.428 6.667 8.398", "Si 3.927 7.779 10.324", "Si 7.070 3.335 10.324", "Si 6.284 7.779 10.323", "Si 9.428 3.334 10.323", "Si 6.285 1.111 10.324", "Si 3.142 5.556 10.324", "Si 3.927 1.111 10.323", "Si 10.214 5.556 10.323", "Si 3.141 2.222 12.249", "Si 9.427 6.668 12.248", "Si 7.070 6.668 12.249", "Si 0.783 2.223 12.249", "Si 7.070 0.000 12.249", "Si 3.926 4.445 12.250", "Si -0.002 0.000 12.249", "Si 6.284 4.445 12.250", "Si 3.927 1.112 14.175", "Si 10.213 5.557 14.175", "Si 6.284 7.780 14.175", "Si 9.428 3.334 14.175", "Si 3.927 7.779 14.174", "Si 7.070 3.334 14.174", "Si 6.285 1.111 14.174", "Si 3.141 5.557 14.175", "Si -0.002 0.000 16.099", "Si 6.284 4.445 16.099", "Si 7.070 6.668 16.100", "Si 0.784 2.223 16.100", "Si 7.071 0.000 16.099", "Si 3.927 4.446 16.100", "Si 3.141 2.223 16.100", "Si 9.428 6.668 16.100", "Si 3.928 7.780 18.024", "Si 7.071 3.335 18.024", "Si 6.285 7.779 18.025", "Si 9.429 3.334 18.026", "Si 6.284 1.112 18.024", "Si 3.141 5.557 18.025", "Si 3.927 1.112 18.025", "Si 10.214 5.557 18.026", "Si 3.142 2.222 19.952", "Si 9.428 6.667 19.952", "Si 7.070 6.670 19.952", "Si 0.784 2.225 19.953", "Si 7.071 -0.001 19.948", "Si 3.928 4.444 19.948", "Si -0.002 0.002 19.948", "Si 6.285 4.447 19.947", "Si 3.931 1.111 21.878", "Si 10.218 5.557 21.878", "Si 6.282 7.781 21.878", "Si 9.425 3.336 21.878", "Si 3.924 7.781 21.872", "Si 7.068 3.335 21.872", "Si 6.287 1.111 21.872", "Si 3.145 5.556 21.871", "Si -0.001 0.000 23.800", "Si 6.286 4.444 23.800", "Si 7.075 6.664 23.797", "Si 0.789 2.219 23.797", "Si 7.069 0.002 23.800", "Si 3.926 4.448 23.799", "Si 3.139 2.228 23.797", "Si 9.426 6.672 23.798", "Si 3.951 7.768 25.707", "Si 7.095 3.322 25.707", "Si 6.302 7.777 25.722", "Si 9.446 3.332 25.723", "Si 6.261 1.124 25.707", "Si 3.118 5.570 25.707", "Si 3.910 1.114 25.724", "Si 10.197 5.559 25.725", "Si 3.135 2.179 27.680", "Si 9.421 6.624 27.680", "Si 7.078 6.714 27.679", "Si 0.792 2.268 27.680", "Ge 7.046 -0.019 27.652", "Ge 3.903 4.426 27.652", "Ge 0.027 0.020 27.653", "Ge 6.314 4.465 27.653", "Si 3.910 1.106 29.634", "Si 10.197 5.550 29.634", "Si 6.304 7.786 29.634", "Si 9.448 3.340 29.634", "Ge 3.934 7.807 29.676", "Ge 7.077 3.361 29.676", "Ge 6.281 1.085 29.675", "Ge 3.138 5.530 29.675", "Si -0.010 -0.020 31.660", "Si 6.276 4.426 31.659", "Ge 7.048 6.665 31.608", "Ge 0.762 2.220 31.610", "Si 7.082 0.020 31.659", "Si 3.939 4.466 31.659", "Ge 3.168 2.227 31.609", "Ge 9.454 6.671 31.609", "Si 3.911 7.775 33.597", "Si 7.055 3.330 33.596", "Ge 6.280 7.756 33.635", "Ge 9.424 3.311 33.637", "Si 6.305 1.117 33.596", "Si 3.161 5.562 33.596", "Ge 3.936 1.135 33.636", "Ge 10.222 5.581 33.636", "Si 3.133 2.206 35.616", "Si 9.420 6.652 35.617", "Si 7.083 6.686 35.616", "Si 0.796 2.240 35.617", "Ge 7.048 0.000 35.573", "Ge 3.906 4.445 35.572", "Ge 0.024 0.000 35.573", "Ge 6.311 4.446 35.573", "Si 3.911 1.108 37.553", "Si 10.198 5.553 37.553", "Si 6.305 7.785 37.554", "Si 9.449 3.340 37.554", "Ge 3.936 7.802 37.600", "Ge 7.080 3.358 37.599", "Ge 6.280 1.089 37.600", "Ge 3.137 5.533 37.599", "Si -0.010 -0.015 39.578", "Si 6.277 4.431 39.577", "Ge 7.048 6.670 39.532", "Ge 0.762 2.225 39.533", "Si 7.083 0.016 39.578", "Si 3.940 4.462 39.578", "Ge 3.167 2.223 39.532", "Ge 9.453 6.668 39.531", "Si 3.911 7.776 41.514", "Si 7.054 3.331 41.514", "Ge 6.280 7.758 41.561", "Ge 9.423 3.313 41.561", "Si 6.305 1.116 41.515", "Si 3.162 5.562 41.514", "Ge 3.937 1.135 41.560", "Ge 10.223 5.581 41.559", "Si 3.133 2.208 43.538", "Si 9.419 6.652 43.538", "Si 7.083 6.684 43.539", "Si 0.796 2.239 43.538", "Ge 7.048 0.001 43.494", "Ge 3.905 4.447 43.493", "Ge 0.024 0.000 43.492", "Ge 6.310 4.445 43.492", "Si 3.909 1.107 45.475", "Si 10.197 5.552 45.475", "Si 6.306 7.783 45.476", "Si 9.450 3.338 45.477", "Ge 3.938 7.803 45.519", "Ge 7.081 3.358 45.519", "Ge 6.278 1.091 45.519", "Ge 3.135 5.535 45.519", "Si -0.011 -0.015 47.496", "Si 6.276 4.430 47.496", "Ge 7.049 6.669 47.456", "Ge 0.761 2.224 47.457", "Si 7.082 0.015 47.495", "Si 3.939 4.460 47.495", "Ge 3.167 2.221 47.456", "Ge 9.455 6.666 47.455", "Si 3.907 7.776 49.432", "Si 7.051 3.331 49.432", "Ge 6.276 7.758 49.482", "Ge 9.419 3.314 49.483", "Si 6.309 1.114 49.433", "Si 3.166 5.559 49.433", "Ge 3.941 1.134 49.483", "Ge 10.228 5.580 49.483", "Si 3.131 2.207 51.458", "Si 9.417 6.652 51.458", "Si 7.083 6.683 51.457", "Si 0.797 2.238 51.458", "Ge 7.046 0.003 51.416", "Ge 3.902 4.449 51.417", "Ge 0.027 -0.004 51.415", "Ge 6.313 4.441 51.415", "Si 3.885 1.119 53.412", "Si 10.172 5.564 53.412", "Si 6.331 7.771 53.412", "Si 9.474 3.326 53.412", "Ge 3.956 7.799 53.439", "Ge 7.099 3.354 53.439", "Ge 6.260 1.093 53.438", "Ge 3.116 5.539 53.439"], "doped": ["Si -0.035 0.096 0.713", "Si 6.252 4.541 0.713", "Si 7.046 6.754 0.697", "Si 0.759 2.308 0.697", "Si 7.045 0.043 0.714", "Si 3.902 4.488 0.714", "Si 3.109 2.276 0.696", "Si 9.395 6.721 0.696", "Si 3.896 7.852 2.618", "Si 7.039 3.407 2.619", "Si 6.251 7.856 2.619", "Si 9.394 3.410 2.620", "Si 6.254 1.182 2.618", "Si 3.111 5.627 2.618", "Si 3.899 1.178 2.621", "Si 10.186 5.623 2.621", "Si 3.108 2.300 4.536", "Si 9.395 6.745 4.537", "Si 7.038 6.738 4.537", "Si 0.751 2.293 4.538", "Si 7.038 0.076 4.543", "Si 3.895 4.521 4.543", "Si -0.035 0.071 4.542", "Si 6.251 4.516 4.542", "Si 3.892 1.187 6.459", "Si 10.179 5.632 6.460", "Si 6.250 7.855 6.457", "Si 9.393 3.409 6.459", "Si 3.893 7.854 6.464", "Si 7.036 3.408 6.465", "Si 6.249 1.188 6.463", "Si 3.105 5.633 6.463", "Si -0.039 0.079 8.384", "Si 6.247 4.524 8.384", "Si 7.034 6.745 8.381", "Si 0.747 2.300 8.383", "Si 7.033 0.076 8.385", "Si 3.890 4.522 8.385", "Si 3.104 2.300 8.382", "Si 9.391 6.745 8.382", "Si 3.888 7.858 10.306", "Si 7.032 3.413 10.307", "Si 6.245 7.859 10.301", "Si 9.388 3.414 10.305", "Si 6.245 1.191 10.305", "Si 3.102 5.637 10.305", "Si 3.888 1.190 10.305", "Si 10.175 5.635 10.306", "Si 3.099 2.305 12.226", "Si 9.386 6.749 12.227", "Si 7.030 6.748 12.223", "Si 0.743 2.304 12.228", "Si 7.029 0.081 12.228", "Si 3.886 4.526 12.228", "Si -0.044 0.082 12.226", "Si 6.243 4.527 12.227", "Si 3.883 1.194 14.149", "Si 10.171 5.639 14.151", "Si 6.240 7.863 14.141", "Si 9.384 3.417 14.150", "Si 3.884 7.862 14.149", "Si 7.027 3.416 14.151", "Si 6.240 1.195 14.148", "Si 3.097 5.640 14.148", "Si -0.050 0.086 16.069", "Si 6.238 4.530 16.071", "Si 7.025 6.751 16.061", "Si 0.737 2.307 16.074", "Si 7.024 0.084 16.071", "Si 3.881 4.530 16.071", "Si 3.094 2.309 16.070", "Si 9.382 6.753 16.072", "Si 3.879 7.866 17.991", "Si 7.022 3.418 17.995", "Si 6.235 7.867 17.974", "Si 9.378 3.422 17.996", "Si 6.234 1.197 17.992", "Si 3.093 5.644 17.993", "Si 3.877 1.198 17.992", "Si 10.166 5.642 17.997", "Si 3.088 2.312 19.914", "Si 9.380 6.754 19.921", "Si 7.022 6.753 19.888", "Si 0.731 2.314 19.921", "Si 7.021 0.085 19.914", "Si 3.878 4.532 19.914", "Si -0.053 0.092 19.910", "Si 6.234 4.532 19.916", "Si 3.876 1.201 21.834", "Si 10.169 5.642 21.848", "Si 6.232 7.869 21.801", "Si 9.375 3.423 21.851", "Si 3.874 7.872 21.831", "Si 7.019 3.419 21.842", "Si 6.226 1.201 21.829", "Si 3.094 5.655 21.830", "Si -0.074 0.096 23.748", "Si 6.238 4.516 23.779", "Si 7.045 6.725 23.685", "Si 0.739 2.306 23.770", "Si 7.003 0.092 23.756", "Si 3.880 4.551 23.757", "Si 3.090 2.339 23.744", "Si 9.392 6.753 23.779", "Si 3.832 7.860 25.658", "Si 7.066 3.395 25.688", "Si 6.127 8.037 25.360", "Si 9.414 3.398 25.713", "Si 6.233 1.191 25.690", "Si 3.084 5.632 25.690", "Si 3.883 1.268 25.674", "Si 10.160 5.624 25.708", "Si 3.104 2.237 27.680", "Si 9.486 6.667 27.713", "Si 7.196 6.581 28.038", "Si 0.765 2.335 27.678", "Ge 7.017 0.054 27.650", "Ge 3.865 4.496 27.652", "Ge 0.006 0.086 27.657", "Ge 6.275 4.449 27.680", "Si 3.896 1.168 29.641", "Si 10.210 5.592 29.673", "Si 6.283 7.852 29.753", "Si 9.437 3.389 29.647", "Ge 3.912 7.858 29.685", "Ge 7.066 3.385 29.712", "Ge 6.266 1.114 29.704", "Ge 3.145 5.572 29.709", "Si -0.021 0.030 31.678", "Si 6.272 4.468 31.692", "Ge 7.041 6.709 31.694", "Ge 0.750 2.270 31.625", "Si 7.073 0.060 31.691", "Si 3.941 4.511 31.694", "Ge 3.157 2.277 31.627", "Ge 9.448 6.715 31.643", "Si 3.897 7.827 33.620", "Si 7.048 3.375 33.626", "Ge 6.265 7.811 33.702", "Ge 9.416 3.356 33.659", "Si 6.294 1.164 33.621", "Si 3.155 5.612 33.623", "Ge 3.926 1.188 33.659", "Ge 10.217 5.625 33.667", "Si 3.122 2.258 35.638", "Si 9.409 6.701 35.644", "Si 7.074 6.735 35.665", "Si 0.787 2.290 35.640", "Ge 7.035 0.050 35.599", "Ge 3.895 4.497 35.600", "Ge 0.010 0.053 35.596", "Ge 6.301 4.497 35.600", "Si 3.896 1.161 37.577", "Si 10.184 5.604 37.579", "Si 6.292 7.838 37.591", "Si 9.437 3.390 37.575", "Ge 3.924 7.855 37.622", "Ge 7.069 3.408 37.624", "Ge 6.264 1.142 37.623", "Ge 3.122 5.588 37.623", "Si -0.027 0.038 39.597", "Si 6.261 4.483 39.599", "Ge 7.033 6.722 39.564", "Ge 0.747 2.277 39.553", "Si 7.067 0.071 39.599", "Si 3.925 4.517 39.599", "Ge 3.152 2.279 39.553", "Ge 9.438 6.723 39.554", "Si 3.892 7.832 41.533", "Si 7.036 3.385 41.534", "Ge 6.260 7.814 41.583", "Ge 9.404 3.368 41.577", "Si 6.288 1.172 41.533", "Si 3.145 5.618 41.533", "Ge 3.920 1.190 41.578", "Ge 10.208 5.635 41.579", "Si 3.113 2.265 43.553", "Si 9.400 6.710 43.553", "Si 7.064 6.742 43.557", "Si 0.777 2.297 43.553", "Ge 7.029 0.057 43.509", "Ge 3.886 4.503 43.509", "Ge 0.004 0.059 43.508", "Ge 6.291 4.504 43.508", "Si 3.888 1.167 45.489", "Si 10.175 5.612 45.489", "Si 6.285 7.843 45.491", "Si 9.429 3.398 45.488", "Ge 3.917 7.861 45.531", "Ge 7.061 3.416 45.532", "Ge 6.256 1.150 45.531", "Ge 3.113 5.595 45.531", "Si -0.034 0.046 47.504", "Si 6.253 4.492 47.504", "Ge 7.026 6.730 47.468", "Ge 0.739 2.285 47.467", "Si 7.060 0.077 47.505", "Si 3.917 4.523 47.505", "Ge 3.144 2.285 47.466", "Ge 9.431 6.730 47.466", "Si 3.881 7.840 49.440", "Si 7.025 3.394 49.440", "Ge 6.249 7.822 49.489", "Ge 9.393 3.377 49.488", "Si 6.284 1.178 49.439", "Si 3.141 5.623 49.439", "Ge 3.916 1.196 49.489", "Ge 10.203 5.641 49.490", "Si 3.104 2.273 51.461", "Si 9.391 6.718 51.461", "Si 7.057 6.749 51.462", "Si 0.771 2.304 51.461", "Ge 7.019 0.068 51.421", "Ge 3.876 4.514 51.421", "Ge 0.000 0.063 51.419", "Ge 6.287 4.508 51.420", "Si 3.856 1.186 53.413", "Si 10.143 5.631 53.413", "Si 6.302 7.840 53.412", "Si 9.445 3.394 53.412", "Ge 3.928 7.865 53.440", "Ge 7.071 3.420 53.440", "Ge 6.230 1.161 53.439", "Ge 3.087 5.606 53.439", "H 6.670 7.376 26.732"]}, "run_times": ["r²SCAN relaxation in our DFT code, 27 runs (224 to 225 atoms): 163 to 667 s each on 16 vCPUs (AMD EPYC).", "search of the dopant's sites with the learned potential PET-MAD (224 atoms): 626 s on 16 vCPUs (Intel Xeon).", "r²SCAN relaxation in our DFT code, 10 runs (225 to 449 atoms): 225 to 934 s each on 32 vCPUs (AMD EPYC).", "r²SCAN single point in our DFT code, 19 runs (224 to 449 atoms): 272 to 564 s each on 32 vCPUs (AMD EPYC).", "HSE06 single point in our DFT code, 10 runs (224 to 225 atoms): 123 to 354 s each on 32 vCPUs (AMD EPYC, Intel Xeon).", "r²SCAN single point in our DFT code, 10 runs (224 to 225 atoms): 56 to 94 s each on 16 vCPUs (AMD EPYC).", "r²SCAN band edges of a bulk crystal in our DFT code, 4 runs (2 to 8 atoms): 4 to 18 s each on 16 vCPUs (AMD EPYC).", "HSE06 band edges of a bulk crystal in our DFT code, 2 runs (2 to 8 atoms): 6 to 24 s each on 16 vCPUs (AMD EPYC)."]}